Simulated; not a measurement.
{"formula": "CaRh3", "space_group": "C2/m", "property": "orbital make-up of the electronic states", "method": {"name": "r²SCAN, with Löwdin's projections of the states", "program": "our DFT code", "known_error": "In our tests on 61 crystals, our DFT code and VASP agreed within 0.05 eV on a centre and 1 point on a share nine times in ten, but another choice of orbitals often changes a share by 10 to 60% of itself, and typically moves a centre by 0.1 eV, or by 0.3 for an early metal's d and 0.7 for a metal's p."}, "notes": ["Our DFT code projects the states on free atoms' orbitals, made orthogonal by Löwdin's method, and our own script averages over energy, so counts and shares are approximate.", "A shell's centre is the mean energy of the middle 80% of its filled states, over all its element's atoms, and its marks are the means around their 10% and 90% points. Its count includes its share of the bonds, so a formally empty shell has one too.", "Energies are from the Fermi level, and states are counted down to −12 eV. A shell may have gaps between its marks, so its centre is a mean and needn't be a level. Weight in a distant band can pull a mark far out, and the centre too.", "Densities of states are of both spins, and are converged to about 5%, except beside narrow peaks and in dips. Those at the Fermi level are averaged over about 0.1 eV, so beside a steep edge they take in its tail.", "The rest of the states lies in shells that aren't named, such as most elements' outer s, or in no orbital, as between the atoms. Most metals' empty p shells aren't projected on, so their neighbours' counts and shares take in part of that weight.", "The empty d shell of Ca is projected on for the shares, and not for the counts.", "The d shell of Ca is wide enough to take in part of the neighbours' states, so its weight at the Fermi level can be too high."], "structure": {"cell": {"a": 9.082, "b": 5.273, "c": 9.164, "beta": 109.79}, "sites": [["Ca", "2a", 0, 0, 0], ["Ca", "4i", 0.14, 0, 0.419], ["Rh", "2d", 0, 0.5, 0.5], ["Rh", "4i", 0.3429, 0, 0.9986], ["Rh", "4i", 0.4148, 0, 0.7486], ["Rh", "8j", 0.1681, 0.2521, 0.7593]], "relaxed_in": "r²SCAN", "starting_structure": "a calculated one from the Alexandria database"}, "values": {"filled_shells": {"Rh 4d": {"electrons_per_atom": 8.4, "centre_eV": -2.38, "lower_mark_eV": -4.4, "upper_mark_eV": -0.5}}, "states_at_the_fermi_level_per_eV_per_atom": 1.07, "mean_states_per_eV_per_atom_in_ranges_from_the_fermi_level": {"−1.5 to 0 eV": 1.52, "−0.3 to 0 eV": 1.31, "0 to 0.3 eV": 0.89, "0 to 1.5 eV": 0.66}, "shares_at_the_fermi_level_percent": {"Rh 4d": 90, "Ca 3d": 4, "the rest": 6}, "states_at_the_fermi_level_per_eV_per_atom_of_its_element": {"Ca 3d": 0.15, "Rh 4d": 1.29}}, "ground_state": {"method": "r²SCAN", "program": "our DFT code", "energy_above_hull_meV_per_atom": 51, "magnetic_order": "none"}, "notes_on_the_results": {"notes": ["Within 1.5 eV of the Fermi level the density of states, per eV and atom and averaged over about 0.1 eV, is highest (1.85) at −0.75 eV. Within 1.5 eV of the Fermi level it is lowest (0.46) at the upper end of that range."]}, "run_times": {"this_property": ["Our DFT code, r²SCAN single point with density of states, 2 runs (12 atoms, 8×8×8 k-mesh, 15×15×15 k-mesh for the density of states): 91 s to 2.2 min each on 16 vCPUs (AMD EPYC).", "Of these, the runs added for the analysis of the shells (methods run: r²SCAN) used 24 vCPU-minutes.", "Of these, the runs added for the analysis of the Fermi level (methods run: r²SCAN) used 35 vCPU-minutes.", "A calculation may also rest on runs that weren't added for it."]}}